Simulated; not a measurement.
{"compound": "Zn2(C10H14NO)2(Et)2", "formula": "C24H38N2O2Zn2", "g_per_mol": 517.3, "ligands_with_charges_guessed_from_their_bond_lengths": {"C10H14NO": "Cc1cccc(CC(C)(C)[O-])n1, bound by 1 N and 1 O to 2 metal atoms", "Et": "C[CH2-], bound by 1 C"}, "crystal": "The start is a measured structure (at 144 K, Wang et al., 2012, doi:10.1021/om300113p; COD 4078425). As it's used here, it's in P1 and is made of molecules, with 1 C24H38N2O2Zn2 in a primitive cell.", "method": "Plane-wave PAW DFT in VASP 6.6.1, at 520 eV, without spin–orbit coupling. rev-vdW-DF2 relaxed the crystal, with its cell and in its starting symmetry unless a mode at Γ proved clearly unstable, and the free molecule. r²SCAN-D4, r²SCAN+rVV10 and, in all but the dearest crystals, PBE0-D4 are single points on those structures. The compound is taken to stay this crystal and to evaporate whole: melting, other crystal forms, the loss of a ligand and decomposition weren't calculated, so a value doesn't show that it can be sublimed. Each molecule is in a cube that keeps it over 9 Å from its images, with a dipole correction. The crystal's k-mesh is 2×2×2 for its energies, in a primitive cell of 9.1×9.1×9.3 Å. PBE0's exact exchange is cut off at 7 Å in both phases. No other size of molecule was tried in the vapour. Its vibrations weren't calculated, so it has no vapour pressure, and the crystal's stability is untested.", "known_errors": ["In a check against measurements, rev-vdW-DF2 met our marks for enthalpies and temperatures, but missed our mark for changes between like compounds. They're mostly halides, carbonyls, cyclopentadienyls and β-diketonates, with no amide or alkoxide. Some vibrations, single points and gases' shapes were redone after its first scores.", "On 69 measured crystals the enthalpy's mean error was 13% in rev-vdW-DF2, 13% in r²SCAN-D4, 19% in r²SCAN+rVV10 and 11% in PBE0-D4, with biases of +8%, +3%, +17% and +3%. Part of that is the measurements', as two of one compound differ by 13% on average, in the 39 that have several. In rev-vdW-DF2 the change between 92 like pairs was off by 14 kJ/mol (81% of its mean size), with the right sign in 40 of the 53 changes of 10 kJ/mol or more.", "On 29, the kelvins at which a measured pressure is reached were off by 8%, 12%, 8% and 12%, in that order of methods, and the pressures by a mean 1.0, 1.6, 1.0 and 1.7 powers of ten. For the 16 metal-organics, hypothetical packings included, log10 of the calculated pressure over the measured one averaged +1.2, +1.9, +0.1 and +2.4, and 9 M(acac)3's entropies of sublimation were 12 to 20% too high, which r²SCAN+rVV10's high enthalpies offset.", "Hypothetical packings were off by 24% in 25 enthalpies and 15% in 6 temperatures, in rev-vdW-DF2. The worst temperature, ZrBr4's, was off by -44%.", "A second DFT program, our DFT code, repeated 44 early crystals' static energies on the same structures. It differed by a mean 1.5% in r²SCAN+rVV10, but was always lower in rev-vdW-DF2: by 4 to 7% for compounds with carbon, and by up to 18% for halides.", "In small crystals, 680 eV (six tested) or finer grids (five) moved the static energies by 0.6% at most. Another 3 Å on the least vacuum and the mesh's least repeat (eleven) moved them by up to 0.3%, or 2% in SbI3. A larger cell for the vibrations moved six crystals' entropies by up to 1.6%, and their lowest optical modes by up to 7%, but in 39 whose first cell had forces of over 0.04 eV/Å it moved the entropy by up to 6%, and in 17 of those a low mode by 10 to 58%. ", "For a random 30 early molecules of over 35 atoms, a longer search of the gas's shapes, from another seed, gained at most 0.6 kJ/mol (0.3% of the static energy). "], "spin": {"net_unpaired_electrons": "0", "about": "No other spin of the crystal's own molecule was calculated. The monomer's spin was chosen separately."}, "sublimation": [{"change": "Zn2(C10H14NO)2(Et)2, crystal → Zn2(C10H14NO)2(Et)2, gas", "static_energy_kJ_per_mol": {"rev-vdW-DF2": 168.9, "r²SCAN-D4": 155.1, "r²SCAN+rVV10": 175.6, "PBE0-D4": 150.5, "range": "25.1 kJ/mol, 15% of their mean size"}, "enthalpy_at_298_K_kJ_per_mol_guessed_as_2RT_less": {"rev-vdW-DF2": 163.9, "r²SCAN-D4": 150.1, "r²SCAN+rVV10": 170.6, "PBE0-D4": 145.5, "range": "25.1 kJ/mol, 16% of their mean size"}}, {"change": "1/2 Zn2(C10H14NO)2(Et)2, crystal → ZnC12H19NO (the monomer), gas", "static_energy_kJ_per_mol": {"rev-vdW-DF2": 156.9, "r²SCAN-D4": 161.1, "r²SCAN+rVV10": 173.9, "PBE0-D4": 156.8, "range": "17.1 kJ/mol, 11% of their mean size"}, "enthalpy_at_298_K_kJ_per_mol_guessed_as_2RT_less": {"rev-vdW-DF2": 151.9, "r²SCAN-D4": 156.1, "r²SCAN+rVV10": 168.9, "PBE0-D4": 151.8, "range": "17.1 kJ/mol, 11% of their mean size"}}], "parts_of_the_first_static_energy_kJ_per_mol": {"parting_the_rigid_molecules_in_rev-vdW-DF2": 179.2, "their_relaxing_in_the_gas_in_rev-vdW-DF2": -10.3, "the_D4_term_of_r²SCAN-D4": 101.4, "the_D4_term_of_PBE0-D4": 161.5}, "in_rev-vdW-DF2": {"mean_bonds_Å": {"measured": {"Zn–N": 2.165, "Zn–O": 2.014, "Zn–C": 1.986}, "relaxed_crystal": {"Zn–N": 2.15, "Zn–O": 2.047, "Zn–C": 1.986}, "gas": {"Zn–N": 2.186, "Zn–O": 2.035, "Zn–C": 1.981}}, "crystal": {"density_g_per_cm3": 1.436, "short_contacts_between_molecules_Å": {"H···H": 2.2, "C···H": 2.8, "C···C": 3.37}, "space_group": "P1", "hall_symbol": "P 1", "cell_Å_and_degrees": [9.053, 9.088, 9.321, 113.758, 96.88, 114.695], "fractional_sites": "Zn 0.6331 0.0481 0.1584; Zn 0.6767 0.7262 0.1372; O 0.4982 0.8043 0.1657; O 0.8120 0.9703 0.1303; N 0.7248 0.2067 0.4269; N 0.5858 0.5683 0.8690; C 0.8386 0.3396 0.7683; C 0.4729 0.4355 0.5276; C 0.9518 0.4131 0.6942; C 0.3593 0.3620 0.6014; C 0.6670 0.2014 0.6697; C 0.6444 0.5737 0.6264; C 0.8906 0.3456 0.5228; C 0.4200 0.4295 0.7729; C 0.6131 0.1378 0.4986; C 0.6979 0.6372 0.7976; C 0.0021 0.4274 0.4378; C 0.3081 0.3480 0.8577; C 0.2040 0.6708 0.1675; C 0.4445 0.7176 0.3774; C 0.8667 0.0577 0.9192; C 0.1066 0.1041 0.1296; C 0.3744 0.9386 0.8569; C 0.9360 0.8372 0.4390; C 0.4293 0.9932 0.3874; C 0.8815 0.7818 0.9091; C 0.3983 0.7951 0.2721; C 0.9124 0.9798 0.0244; C 0.5178 0.1131 0.0187; C 0.7927 0.6621 0.2773; H 0.8829 0.3927 0.9027; H 0.4290 0.3823 0.3932; H 0.0866 0.5248 0.7684; H 0.2246 0.2504 0.5270; H 0.5737 0.1437 0.7242; H 0.7380 0.6313 0.5722; H 0.9476 0.4914 0.3863; H 0.0031 0.3154 0.3321; H 0.1354 0.5342 0.5245; H 0.1753 0.2398 0.7702; H 0.3053 0.4599 0.9618; H 0.3633 0.2860 0.9113; H 0.1739 0.7174 0.0813; H 0.1242 0.6785 0.2477; H 0.1672 0.5231 0.0936; H 0.4190 0.5760 0.2942; H 0.3667 0.7085 0.4593; H 0.5827 0.8062 0.4562; H 0.9448 0.0669 0.8375; H 0.8922 0.1992 0.0024; H 0.7286 0.9692 0.8401; H 0.1433 0.2517 0.2039; H 0.1868 0.0968 0.0498; H 0.1363 0.0570 0.2154; H 0.4255 0.8566 0.7796; H 0.3062 0.9695 0.7758; H 0.2741 0.8431 0.8844; H 0.0046 0.8069 0.5203; H 0.8846 0.9190 0.5160; H 0.0359 0.9326 0.4111; H 0.3463 0.9827 0.4646; H 0.3864 0.0383 0.3050; H 0.9242 0.7365 0.9914; H 0.9648 0.7925 0.8322; H 0.4633 0.1928 0.0930; H 0.6155 0.2107 0.9909; H 0.6953 0.5645 0.3054; H 0.8475 0.5827 0.2032"}, "gas": {"Zn2(C10H14NO)2(Et)2": {"search": "The learned potential OrbMol-v2 relaxed 24 shaken starts, with any groups turned, and no other isomer tried. DFT relaxed the shape that it has in the crystal's start, and the potential's lowest. The second ended lower, by 4.9 kJ/mol.", "ligand_atoms_at_bonding_distance": "Zn has 1 C and 1 N and 2 O (×2)", "dipole_D": 2.58, "structure_Å": "Zn 1.209 -0.855 -0.848; Zn -0.990 0.650 0.578; O 0.871 1.048 -0.128; O -0.762 -1.052 -0.525; N 1.939 -1.314 1.176; N -2.370 1.468 -0.887; C 2.828 -1.525 3.799; C -4.227 2.396 -2.734; C 2.013 -2.510 3.246; C -3.351 3.279 -2.108; C 3.197 -0.436 3.015; C -4.161 1.044 -2.417; C 1.576 -2.376 1.926; C -2.429 2.785 -1.183; C 2.744 -0.359 1.695; C -3.220 0.600 -1.482; C 0.688 -3.392 1.276; C -1.463 3.680 -0.471; C 2.487 2.782 -0.542; C 1.500 2.460 1.755; C -1.281 -1.047 -2.910; C -1.842 -3.002 -1.438; C 3.672 -2.267 -1.687; C -1.063 -0.286 3.386; C 3.120 0.774 0.791; C -3.095 -0.854 -1.138; C 1.949 1.758 0.468; C -1.710 -1.474 -1.498; C 2.411 -1.588 -2.240; C -1.688 0.740 2.431; H 3.174 -1.608 4.831; H -4.956 2.760 -3.461; H 1.708 -3.380 3.830; H -3.376 4.348 -2.327; H 3.841 0.352 3.411; H -4.831 0.322 -2.888; H 1.181 -3.819 0.387; H -0.233 -2.902 0.923; H 0.437 -4.207 1.968; H -1.559 4.722 -0.804; H -0.435 3.332 -0.648; H -1.635 3.637 0.617; H 3.372 3.314 -0.154; H 1.715 3.530 -0.776; H 2.763 2.272 -1.478; H 1.119 1.733 2.488; H 0.693 3.175 1.536; H 2.334 3.017 2.214; H -2.064 -1.275 -3.654; H -0.364 -1.579 -3.201; H -1.073 0.034 -2.943; H -0.855 -3.462 -1.604; H -2.534 -3.380 -2.208; H -2.211 -3.318 -0.449; H 4.292 -1.571 -1.096; H 4.323 -2.675 -2.482; H 3.422 -3.106 -1.014; H -1.482 -0.233 4.409; H 0.028 -0.147 3.481; H -1.218 -1.319 3.028; H 3.954 1.339 1.236; H 3.472 0.362 -0.172; H -3.236 -1.002 -0.052; H -3.892 -1.408 -1.658; H 1.844 -2.316 -2.850; H 2.694 -0.779 -2.938; H -1.540 1.760 2.830; H -2.783 0.593 2.392"}, "ZnC12H19NO (the monomer)": {"search": "The learned potential OrbMol-v2 relaxed 24 shaken starts, with its groups turned and its ligands swung about the metal. DFT relaxed the shape that it has in the crystal's start, and the potential's lowest. They ended within 0.3 kJ/mol.", "net_unpaired_electrons": 0, "ligand_atoms_at_bonding_distance": "Zn has 1 C and 1 N and 1 O", "dipole_D": 5.37, "structure_Å": "Zn 0.633 1.155 0.183; O 0.647 0.176 1.751; N -0.482 -0.360 -0.963; C -2.309 -2.291 -1.776; C -2.401 -0.985 -2.253; C -1.289 -2.615 -0.889; C -1.474 -0.033 -1.825; C -0.377 -1.628 -0.499; C -1.542 1.388 -2.303; C 2.242 3.619 0.128; C 1.654 -1.723 2.782; C -0.837 -1.575 2.459; C 0.721 -1.920 0.472; C 1.161 2.846 -0.641; C 0.533 -1.220 1.860; H -3.026 -3.049 -2.098; H -3.181 -0.698 -2.959; H -1.185 -3.627 -0.494; H -0.571 1.714 -2.703; H -1.789 2.068 -1.473; H -2.306 1.503 -3.082; H 1.912 3.870 1.149; H 2.510 4.567 -0.372; H 3.168 3.033 0.230; H 2.636 -1.490 2.343; H 1.590 -2.810 2.956; H 1.582 -1.204 3.749; H -0.924 -1.106 3.450; H -0.974 -2.664 2.573; H -1.650 -1.183 1.828; H 0.796 -3.010 0.614; H 1.687 -1.566 0.070; H 1.506 2.633 -1.669; H 0.259 3.473 -0.755"}}}, "run_times": ["r²SCAN single point on a molecule, to choose its spin, in VASP (68 atoms): 53 s on 32 vCPUs (Intel Xeon).", "rev-vdW-DF2 relaxation of a crystal and its cell in VASP (68 atoms): 588 s on 16 vCPUs (Intel Xeon).", "single points on a crystal, up to r²SCAN+rVV10, in VASP (68 atoms): 282 s on 16 vCPUs (Intel Xeon).", "single points on a crystal, up to PBE0, in VASP (68 atoms): 2,686 s on 16 vCPUs (AMD EPYC).", "rev-vdW-DF2 single point on a molecule in its crystal's shape, in VASP (68 atoms): 219 s on 32 vCPUs (AMD EPYC).", "a search of a molecule's shapes, with the learned potential OrbMol-v2, 3 runs (34 to 68 atoms): 53 to 150 s each on 8 vCPUs (AMD EPYC, Intel Xeon).", "rev-vdW-DF2 relaxation of a molecule in VASP, 2 runs (68 atoms): 598 to 1,298 s each on 32 vCPUs (AMD EPYC).", "single points on a molecule, up to r²SCAN+rVV10, in VASP (68 atoms): 606 s on 32 vCPUs (AMD EPYC).", "single points on a molecule, up to PBE0, in VASP (68 atoms): 597 s on 32 vCPUs (AMD EPYC).", "r²SCAN single point on a molecule, to choose its spin, in VASP (34 atoms): 76 s on 16 vCPUs (AMD EPYC).", "rev-vdW-DF2 relaxation of a molecule in VASP, 2 runs (34 atoms): 500 to 636 s each on 16 vCPUs (AMD EPYC).", "single points on a molecule, up to r²SCAN+rVV10, in VASP (34 atoms): 519 s on 16 vCPUs (AMD EPYC).", "single points on a molecule, up to PBE0, in VASP (34 atoms): 197 s on 16 vCPUs (Intel Xeon)."]}